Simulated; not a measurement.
{"formula": "Tl3Pb2PaS6", "space_group": "C2/m", "property": "orbital make-up of the electronic states", "method": {"name": "r²SCAN+rVV10, with Löwdin's projections of the states", "program": "our DFT code", "known_error": "In our tests on 61 crystals, our DFT code and VASP agreed within 0.05 eV on a centre and 1 point on a share nine times in ten, but another choice of orbitals often changes a share by 10 to 60% of itself, and typically moves a centre by 0.1 eV, or by 0.3 for an early metal's d and 0.7 for a metal's p."}, "notes": ["Our DFT code projects the states on free atoms' orbitals, made orthogonal by Löwdin's method, and our own script averages over energy, so counts and shares are approximate.", "A shell's centre is the mean energy of the middle 80% of its filled states, over all its element's atoms, and its marks are the means around their 10% and 90% points. Its count includes its share of the bonds, so a formally empty shell has one too.", "Energies are from the valence-band top, and states are counted down to −12 eV, or −17 for Tl 6s, Tl 6p, Pb 6s, Pb 6p, Pa 6d and S 3p. A shell may have gaps between its marks, so its centre is a mean and needn't be a level. Weight in a distant band can pull a mark far out, and the centre too.", "In reality the 5f states of Pa are much changed by spin–orbit coupling and by correlation, which are left out, so their figures are only a rough guide.", "The shares of the highest filled and the lowest empty state are means over any states that are degenerate with them. Those within 0.3 eV can differ, since a flatter band nearby can outweigh that state.", "The rest of the states lies in shells that aren't named, such as most elements' outer s, or in no orbital, as between the atoms. Most metals' empty p shells aren't projected on, so their neighbours' counts and shares take in part of that weight.", "The d shell of Pa is wide enough to take in part of the neighbours' states, so its weight in the filled states can be too high.", "These states are calculated without spin–orbit coupling, which would split Pb 6p and Tl 6p.", "The remaining notes are on the crystal's structure and ground state.", "Few compounds of Pa have been made, so a missing competing phase is likelier than usual.", "With spin–orbit coupling a gap in r²SCAN+rVV10 is usually too narrow, so it needn't be nearer the real one than the gap without."], "caution": "The crystal's structure or ground state is in some doubt; see the notes after the results.", "structure": {"cell": {"a": 7.283, "b": 12.466, "c": 7.633, "beta": 107.9}, "sites": [["Tl", "2a", 0, 0, 0], ["Tl", "4g", 0, 0.328, 0], ["Pb", "4h", 0, 0.1661, 0.5], ["Pa", "2d", 0, 0.5, 0.5], ["S", "4i", 0.2727, 0, 0.7174], ["S", "8j", 0.2187, 0.3488, 0.7056]], "relaxed_in": "r²SCAN+rVV10", "starting_structure": "a calculated one from the Alexandria database"}, "values": {"filled_shells": {"Tl 6s": {"electrons_per_atom": 1.9, "centre_eV": -3.9, "lower_mark_eV": -5.3, "upper_mark_eV": -0.5}, "Tl 6p": {"electrons_per_atom": 0.9, "centre_eV": null, "lower_mark_eV": null, "upper_mark_eV": -1.1}, "Pb 6s": {"electrons_per_atom": 1.9, "centre_eV": -6.39, "lower_mark_eV": -8.9, "upper_mark_eV": -0.6}, "Pb 6p": {"electrons_per_atom": 1.5, "centre_eV": null, "lower_mark_eV": null, "upper_mark_eV": -1.4}, "Pa 6d": {"electrons_per_atom": 2.8, "centre_eV": null, "lower_mark_eV": null, "upper_mark_eV": -0.6}, "Pa 5f": {"electrons_per_atom": 1.7, "centre_eV": -1.11, "lower_mark_eV": -3.9, "upper_mark_eV": -0.2}, "S 3p": {"electrons_per_atom": 4.5, "centre_eV": -1.87, "lower_mark_eV": -4.2, "upper_mark_eV": -0.5}}, "shares_within_0.3_eV_of_the_valence_band_top_percent": {"S 3p": 56, "Tl 6s": 12, "Pb 6s": 11, "Pa 5f": 11, "Pa 6d": 6, "Tl 6p": 2, "Pb 6p": 1, "the rest": 2}, "shares_within_0.3_eV_of_the_conduction_band_bottom_percent": {"Pa 5f": 88, "Pb 6p": 4, "Tl 6p": 3, "S 3p": 2, "the rest": 2}, "shares_of_the_highest_filled_state_percent": {"S 3p": 51, "Pa 5f": 27, "Tl 6s": 19, "Tl 6p": 1, "the rest": 3}, "shares_of_the_lowest_empty_state_percent": {"Pa 5f": 79, "Tl 6p": 7, "Pb 6p": 6, "S 3p": 3, "the rest": 4}}, "ground_state": {"method": "r²SCAN+rVV10", "program": "our DFT code", "energy_above_hull_meV_per_atom": 0, "magnetic_order": "none"}, "notes_on_the_results": {"notes": ["Part of Tl 6p lies far down, among the s bands, which pull its lower mark down to −11.9 eV, and can pull its centre too, which comes out at −4.07 eV, so neither is given as a value.", "Part of Pb 6p lies far down, among the s bands, which pull its lower mark down to −11.7 eV, and can pull its centre too, which comes out at −3.66 eV, so neither is given as a value.", "Part of Pa 6d lies far down, among the s bands, which pull its lower mark down to −12.0 eV, and can pull its centre too, which comes out at −4.29 eV, so neither is given as a value.", "The remaining notes are on the crystal's structure and ground state.", "Spin–orbit coupling narrows the gap in r²SCAN+rVV10 little, if at all. In our tests on such compounds of Pb, Bi or Po, that gap was typically 20 to 30% narrower than HSE06's, which may itself be too wide."]}, "run_times": {"this_property": ["Our DFT code, r²SCAN+rVV10 single point with density of states (12 atoms, 4×4×4 k-mesh, 648-point k-mesh for the density of states): 25 s on 16 vCPUs (AMD EPYC)."]}}